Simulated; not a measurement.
{"formula": "AgMgGaSe3", "space_group": "Cm", "property": "doping limits", "method": {"name": "r²SCAN+rVV10 supercells of the charged native defects, at one k-point, corrected for their size, and set against HSE06's band edges", "program": "VASP 6.6.1, with our DFT code for the band edges and the permittivity, and pydefect 0.10.1 for the correction", "known_error": "Where two crystals' limits differed by 0.75 eV or more, the one with the lower value had reached the higher measured carrier density in 26 of 26 p-type pairs, mostly against three oxides, and 36 of 47 n-type ones, and in wide gaps the limits can be too hopeful by 0.7 eV or more."}, "notes": ["The limits are from vacancies of Ag, Mg, Ga and Se; interstitial Ag, Mg, Ga and Se; the antisites Se on Ag, Se on Mg, Se on Ga, Ag on Se, Mg on Se, Mg on Ag, Ga on Se, Ga on Ag, Ga on Mg, Ag on Mg, Ag on Ga and Mg on Ga. Net charges are in brackets, with any spin. With its electrons paired, each is taken at its usual charges, or, if it has none, at growing charges of both signs, up to one that is too great for it, and beyond 4 only as far as its ions' full charges lead. Unpaired electrons are tried where one of those states has a level for them. A listed state needn't be the defect's stable one anywhere in the gap, and at a high charge may include carriers that the host traps beside it. The supercell has 48 atoms, and its images lie 10.1 Å apart. There, at one mean-value k-point, away from Γ, VASP relaxed 140 defect structures with PBEsol, and then, with r²SCAN+rVV10, each defect's best at each charge that it held. A relaxation stops, often at its first step in the second functional, once it is predicted to gain under 4 meV more in the first or 8 meV in the second, and that gain is counted. One that runs out of steps may have up to 50 meV left. The size correction (after Kumagai and Oba) uses a static permittivity of 8.3 to 9.9 by axis.", "A limit is the Fermi level at which the first of these native defects costs nothing, and says nothing of whether a dopant dissolves or is shallow.", "The remaining notes are on the crystal's structure and ground state.", "r²SCAN+rVV10 puts Cu's and Ag's filled d levels too high, so such a compound's gap is typically 0.6 to 1.1 eV too narrow, and can close."], "values": {"host_band_gap_eV": 1.3, "p_type_limit_above_valence_band_eV": 0.08, "n_type_limit_below_conduction_band_eV": 0.22, "growth_for_these_limits": "the best for each doping"}, "structure": {"cell": {"a": 13.7, "b": 4.051, "c": 6.013, "beta": 115.65}, "sites": [["Ag", "2a", 0, 0, 0], ["Mg", "2a", 0.3271, 0, 0.3167], ["Ga", "2a", 0.6588, 0, 0.6695], ["Se", "2a", 0.1665, 0, 0.4377], ["Se", "2a", 0.4977, 0, 0.7179], ["Se", "2a", 0.8182, 0, 0.0538]], "relaxed_in": "r²SCAN+rVV10", "starting_structure": "a calculated one, made by putting other elements into a structure from the Materials Project or the Crystallography Open Database and relaxing it with the learned potential PET-OMat"}, "ground_state": {"method": "r²SCAN+rVV10", "program": "our DFT code", "energy_above_hull_meV_per_atom": 37, "magnetic_order": "none"}, "notes_on_the_results": {"notes": ["Aligned by the mean electrostatic potential, HSE06's valence-band top lies 0.36 eV below r²SCAN+rVV10's, and its conduction-band bottom 0.22 eV above r²SCAN+rVV10's, whose gap is 0.71 eV with the supercell's settings. The chemical potentials are bounded by the crystal's competing phases, calculated in our DFT code with r²SCAN+rVV10 at 0 K. Any lower form of its own formula is ignored. These energies put the crystal 37 meV per atom above its competing phases of other formulas, so it is taken as level with them, which narrows the chemical potentials' range or fixes them.", "p-type limit: 0.08 eV, counted from the valence-band top into the gap. With the Fermi level there, Ga on Mg (+) costs nothing. By HSE06's edges that is too near the edge to tell whether p-type doping is hindered. This is with chemical potentials, counted from the elements at 0 K, of −0.15 eV for Ag, −2.88 eV for Mg, −1.77 eV for Ga and −0.07 eV for Se, in equilibrium with solid MgSe from the Materials Project, solid AgGaSe₂ from the Materials Project, solid MgSe₂ from the Materials Project and solid Ag₉GaSe₆ from the Materials Project.", "In that growth, with the Fermi level at the valence-band top, the formation energies, in the order in which the donors would pin it, are −0.08 eV for Ga on Mg (+), −0.01 eV for Mg on Ag (+), 0.67 eV for Ga on Ag (2+), 0.75 eV for interstitial Ag (+), 1.67 eV for interstitial Mg (2+), 1.96 eV for Se on Mg (2+), 3.21 eV for interstitial Ga (3+), 2.22 eV for the Se vacancy (2+), 3.57 eV for Ag on Se (3+), 1.42 eV for Se on Ga (+), 4.30 eV for Ga on Se (3+), 5.86 eV for Mg on Se (4+), 3.05 eV for Ag on Se (2+, spin 1/2), 3.07 eV for interstitial Ga (2+, spin 1/2), 1.55 eV for Se on Mg (+, spin 1/2), 1.62 eV for Ga on Ag (+, spin 1/2), 1.87 eV for Se on Ag (+), 5.74 eV for Mg on Se (3+, spin 1/2), 3.83 eV for Mg on Se (2+), 4.26 eV for Ga on Se (2+, spin 1/2), 2.64 eV for Ag on Se (+), 2.85 eV for the Se vacancy (+, spin 1/2), 2.98 eV for interstitial Mg (+, spin 1/2), 3.00 eV for interstitial Ga (+) and 4.18 eV for Ga on Se (+). Where a defect costs more at a greater charge, by these energies it never takes that charge with the Fermi level in the gap. For a lower form of Mg on Se (4+) there is only a rough estimate from PBEsol, by which it would pin the Fermi level later. Ga on Mg (+) has 4 Se at 2.43 to 2.49 Å, where Mg had 4 Se at 2.53 to 2.60 Å.", "n-type limit: 0.22 eV, counted from the conduction-band bottom into the gap. With the Fermi level there, Ag on Mg (−) costs nothing. By HSE06's edges that is too near the edge to tell whether n-type doping is hindered. This is with chemical potentials, counted from the elements at 0 K, of 0.00 eV for Ag, −2.35 eV for Mg, −0.88 eV for Ga and −0.59 eV for Se, in equilibrium with elemental Ag, solid MgSe from the Materials Project, solid AgGaSe₂ from the Materials Project and solid MgGa₂Se₄ (structure by analogy). The limit depends on how stable solid MgGa₂Se₄ really is, for which only a predicted structure was used.", "In that growth, with the Fermi level at the conduction-band bottom, the formation energies, in the order in which the acceptors would pin it, are −0.22 eV for Ag on Mg (−), −0.19 eV for the Ag vacancy (−), −0.13 eV for Mg on Ga (−), −0.06 eV for the Mg vacancy (2−), 0.51 eV for Ag on Ga (2−), 1.57 eV for the Ga vacancy (3−), 0.65 eV for the Mg vacancy (−, spin 1/2), 1.50 eV for the Ga vacancy (2−, spin 1/2), 0.92 eV for Ag on Ga (−, spin 1/2), 2.15 eV for Se on Mg (2−), 3.29 eV for Ga on Se (3−), 2.28 eV for the Se vacancy (2−), 3.54 eV for Ag on Se (3−), 2.62 eV for interstitial Se (2−), 1.55 eV for Ga on Mg (−), 3.37 eV for Ga on Se (2−, spin 1/2), 6.79 eV for Mg on Se (4−), 5.25 eV for Mg on Se (3−, spin 1/2), 1.76 eV for the Se vacancy (−, spin 1/2), 4.19 eV for Mg on Se (2−), 2.15 eV for Se on Mg (−, spin 1/2), 2.54 eV for Ag on Se (−), 2.71 eV for interstitial Se (−, spin 1/2) and 3.08 eV for Ga on Se (−). Where a defect costs more at a greater charge, by these energies it never takes that charge with the Fermi level in the gap. For Se on Mg (4−) there is only a rough estimate from PBEsol, by which it would pin the Fermi level later. Ag on Mg (−) has 4 Se at 2.59 to 2.62 Å, where Mg had 4 Se at 2.53 to 2.60 Å.", "Se on Ag (3+), Se on Ag (2+), Se on Mg (4+), Se on Mg (3+), Se on Ga (3+), Se on Ga (2+), Ga on Se (5+) and Ga on Se (4+) are left out, since each doesn't hold that charge here, and takes electrons from the valence band or from distant atoms. Ag on Se (2−) is left out, since it doesn't hold that charge here, and gives electrons to the conduction band or to distant atoms. Whether a defect holds a charge was tested only in PBEsol or r²SCAN, so a state that is left out might be held with the Fermi level between r²SCAN's band edge and HSE06's. Both limits lie beyond r²SCAN's own band edges, so such a state could pin the Fermi level sooner."]}, "run_times": {"this_property": ["Our DFT code, r²SCAN single point, 2 runs (6 atoms): 11 s (64 k-points) and 38 s (243 k-points) on 4 vCPUs (Intel Xeon).", "Our DFT code, r²SCAN single point with band energies, 3 runs (6 atoms): from 9 s (135 k-points, bands at 4 k-points) to 66 s (144 k-points, bands at 283 k-points) on 4 vCPUs, summing to 85 s.", "Our DFT code, HSE06 single point with band energies (6 atoms, 135 k-points, bands at 2 k-points): 62 s on 16 vCPUs (AMD EPYC).", "Our DFT code, r²SCAN DFPT Γ-point phonons, permittivity and Born charges with their ground state (6 atoms, 144 k-points, further k-points of its own for the field's response): 1.7 min on 4 vCPUs (AMD EPYC 9R45).", "pydefect, finite-size charge corrections, 189 runs: 2 to 3 s each on 4 vCPUs (AMD EPYC), summing to 7.5 min.", "Its runs, timed or not, include those on the perfect crystal, and any on an element, but not those behind its hull of competing phases."]}}